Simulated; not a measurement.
{"formula": "Ba3RuO6", "space_group": "P2_1/c", "property": "electric field gradients and quadrupole couplings", "method": {"name": "r²SCAN", "program": "dft", "known_error": "In our tests on 74 crystals, none a known magnet or with a U, 83 quadrupole couplings lay typically 10% from the measured ones, but small ones can be far off, and in four salts with nearly degenerate d orbitals Fe's Mössbauer splittings were mostly 1.6 to 3 times too large."}, "notes": ["The gradients are for atoms at rest. Vzz is the tensor's principal value of largest size. A coupling is the size of eQVzz/h, for the isotope's tabulated quadrupole moment Q (Stone, IAEA, INDC(NDS)-0833, 2021). A site's number counts its element's sites in the structure's order.", "The gradients are those of the magnetic state, whose order, uneven filling of the orbitals or slight distortion can give a site a gradient or an asymmetry that the structure's symmetry forbids. Where it makes a site's atoms differ, the largest is given. An NQR line leaves out the hyperfine field of that order, which would split it.", "The remaining notes are on the crystal's structure and ground state.", "r²SCAN can choose the wrong magnetic order, or give one to a crystal that really has none."], "caution": "Some of these results are doubtful; see the notes after them.", "structure": {"cell": {"a": 6.272, "b": 6.115, "c": 10.46, "beta": 123.67}, "sites": [["Ba", "2a", 0, 0, 0], ["Ba", "4e", 0.2732, 0.0251, 0.7568], ["Ru", "2d", 0.5, 0, 0.5], ["O", "4e", 0.2069, 0.0136, 0.294], ["O", "4e", 0.324, 0.7034, 0.0553], ["O", "4e", 0.3666, 0.2403, 0.553]], "relaxed_in": "r²SCAN", "starting_structure": "a calculated one from the Alexandria database"}, "values": {"sites": {"Ba1": {"Vzz_1e21_V_per_m2": -9.62, "asymmetry": 0.34, "isotope": "137Ba", "quadrupole_coupling_size_MHz": 54.9, "highest_NQR_line_MHz": 28.0}, "Ba2": {"Vzz_1e21_V_per_m2": 6.14, "asymmetry": 0.85, "isotope": "137Ba", "quadrupole_coupling_size_MHz": 35.0, "highest_NQR_line_MHz": 19.5}, "Ru": {"Vzz_1e21_V_per_m2": -11.1, "asymmetry": 0.05, "isotope": "101Ru", "quadrupole_coupling_size_MHz": 124, "highest_NQR_line_MHz": 37.1}, "O1": {"Vzz_1e21_V_per_m2": -4.3, "asymmetry": 0.63, "Vzz_axis": "at 86° to its shortest bond (to Ru)", "isotope": "17O", "quadrupole_coupling_size_MHz": 2.66, "highest_NQR_line_MHz": 0.749}, "O2": {"Vzz_1e21_V_per_m2": 4.93, "asymmetry": 0.15, "Vzz_axis": "towards a neighbouring Ru", "isotope": "17O", "quadrupole_coupling_size_MHz": 3.05, "highest_NQR_line_MHz": 0.911}, "O3": {"Vzz_1e21_V_per_m2": -4.05, "asymmetry": 0.93, "Vzz_axis": "at 89° to its shortest bond (to Ru)", "isotope": "17O", "quadrupole_coupling_size_MHz": 2.5, "highest_NQR_line_MHz": 0.67}}}, "ground_state": {"method": "r²SCAN", "program": "dft", "energy_above_hull_meV_per_atom": 57, "magnetic_order": "antiferromagnetic"}, "notes_on_the_results": {"notes": ["By Löwdin's projections, O1's p orbital along the axis of Vzz holds 1.69 electrons, and the two across it 1.59 each on average; O2's p orbital along the axis of Vzz holds 1.55 electrons, and the two across it 1.68 each on average; O3's p orbital along the axis of Vzz holds 1.70 electrons, and the two across it 1.59 each on average. These counts move charge from anions to cations, so they compare only between sites with like neighbours, and to about 0.03 electron. In our tests an imbalance of under 0.2 electron followed the gradient poorly.", "Where the asymmetry is near 1, Vzz's sign and axis say little.", "The remaining notes are on the crystal's structure and ground state.", "Without a U, the gap in r²SCAN of a compound with moments on an open d shell can be several times too narrow.", "The ground state leaves out spin–orbit coupling, which is strong on Ru, and can change or remove the moments, and with them the order and any gap."]}, "run_times": {"this_property": ["r²SCAN single point with electric field gradients (40 atoms, 140 k-points, spin-polarised): 2.4 min on 16 vCPUs (AMD EPYC).", "r²SCAN single point (40 atoms, 140 k-points, spin-polarised): 3.0 min on 16 vCPUs (AMD EPYC).", "Together these used 86 vCPU-minutes."]}}